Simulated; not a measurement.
{"formula": "LiAcSbH", "space_group": "P3m1", "property": "effective masses", "method": {"name": "r²SCAN without spin–orbit coupling or phonons, as the bare bands' conductivity masses, averaged over each edge's carriers at 300 K", "program": "The DFT code and BoltzTraP2 26.3.1", "known_error": "In our tests against HSE06 with spin–orbit coupling, r²SCAN's mean masses were 8% off for the electrons of 12 semiconductors and 13% off for the holes of nine, which were mostly too light."}, "notes": ["A carrier's mass is the harmonic mean over directions.", "The distance to the next band is the least at one k-point, among the states within 0.1 eV of the edge.", "Spin–orbit coupling on its heavy atoms can change the masses markedly.", "The remaining notes are on the crystal's structure and ground state.", "The gap in r²SCAN is typically 20 to 30% too narrow, by our tests."], "values": {"electron_mass_mₑ": 0.34, "electron_masses_by_direction_mₑ": {"in the ab plane": 0.29, "along c": 0.55}, "electron_density_of_states_mass_mₑ": 0.35, "effective_density_of_conduction_states_at_300_K_per_cm3": 5.1e+18, "conduction_bottom_at": "Γ", "distance_to_the_next_conduction_band_eV": 1.59, "hole_mass_mₑ": 1.4, "hole_masses_by_direction_mₑ": {"in the ab plane": 1.0, "along c": 3.5}, "hole_density_of_states_mass_mₑ": 1.4, "effective_density_of_valence_states_at_300_K_per_cm3": 4.2e+19, "valence_top_at": "Γ", "distance_to_the_next_valence_band_eV": 0.31}, "structure": {"cell": {"a": 4.598, "c": 4.644}, "sites": [["Li", "1a", 0, 0, 0], ["Ac", "1b", "1/3", "2/3", 0.4608], ["Sb", "1c", "2/3", "1/3", 0.951], ["H", "1a", 0, 0, 0.4292]], "relaxed_in": "r²SCAN", "starting_structure": "a calculated one from the Alexandria database"}, "ground_state": {"method": "r²SCAN", "program": "dft", "energy_above_hull_meV_per_atom": 0, "magnetic_order": "none"}, "run_times": {"this_property": ["r²SCAN single point with band energies, 5 runs (4 atoms, 5×5×5 k-mesh): from 5 s (bands at 88 k-points) to 16 s (bands at 320 k-points) on 4 vCPUs (AMD EPYC), summing to 52 s.", "BoltzTraP2, band interpolation and Boltzmann transport (4 atoms, 4 bands, 487 irreducible k-points): 11 s on 4 vCPUs (Intel Xeon).", "Together these used 4.2 vCPU-minutes."]}}